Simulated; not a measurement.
{"formula": "CaFeSi2O6", "space_group": "C2/c", "property": "orbital make-up of the electronic states", "method": {"name": "r²SCAN+U (U = 2.5 eV on Fe), with Löwdin's projections of the states", "program": "our DFT code", "known_error": "In our tests on eleven compounds of Cr to Ni, VASP's U, which acts on other orbitals than our DFT code's, gave the d states 1 to 9 points more of the valence edge, in one made the lowest empty state another band's, and moved the d states' centre up by up to 0.4 eV and the anion's p down by up to 0.6 in the five where those were compared, while another choice of orbitals often changes a share by 10 to 60% of itself."}, "notes": ["Our DFT code projects the states on free atoms' orbitals, made orthogonal by Löwdin's method, and our own script averages over energy, so counts and shares are approximate.", "A shell's centre is the mean energy of the middle 80% of its filled states, over all its element's atoms, and its marks are the means around their 10% and 90% points. Its count includes its share of the bonds, so a formally empty shell has one too.", "What a shell has below the lowest energy that is counted, as in the 2s bands of N, O and F, is left out, so its count can be short.", "Energies are from the valence-band top, and states are counted down to −12 eV. A shell may have gaps between its marks, so its centre is a mean and needn't be a level. Weight in a distant band can pull a mark far out, and the centre too.", "The U lowers the filled states of the shell that it acts on and raises the empty ones, so these figures depend on its size.", "The shares of the highest filled and the lowest empty state are means over any states that are degenerate with them. Those within 0.3 eV can differ, since a flatter band nearby can outweigh that state.", "The rest of the states lies in shells that aren't named, such as most elements' outer s, or in no orbital, as between the atoms. At the lowest empty state it is so large that the named shells are a poor description. Most metals' empty p shells aren't projected on, so their neighbours' counts and shares take in part of that weight.", "The empty d shell of Ca is projected on for the shares, and not for the counts.", "The d shell of Ca is wide enough to take in part of the neighbours' states, so its weight in the filled states can be too high.", "The remaining notes are on the crystal's structure and ground state.", "In our tests on oxides, the gap in r²SCAN with a U missed measured ones by 0.5 eV on average, and was about as often too wide as too narrow.", "r²SCAN+U can choose the wrong magnetic order, or give one to a crystal that really has none."], "caution": "The crystal's structure or ground state is in some doubt; see the notes after the results.", "values": {"filled_shells": {"Fe 3d": {"electrons_per_atom": 6.2, "centre_eV": -3.41, "lower_mark_eV": -6.4, "upper_mark_eV": -0.4}, "Si 3p": {"electrons_per_atom": 0.9, "centre_eV": -6.83, "lower_mark_eV": -9.4, "upper_mark_eV": -3.9}, "O 2p": {"electrons_per_atom": 5.2, "centre_eV": -5.08, "lower_mark_eV": -8.2, "upper_mark_eV": -2.9}}, "shares_within_0.3_eV_of_the_valence_band_top_percent": {"Fe 3d": 91, "O 2p": 7, "the rest": 1}, "shares_within_0.3_eV_of_the_conduction_band_bottom_percent": {"Fe 3d": 90, "O 2p": 3, "Ca 3d": 2, "Si 3p": 1, "the rest": 4}, "shares_of_the_highest_filled_state_percent": {"Fe 3d": 92, "O 2p": 7, "the rest": 1}, "shares_of_the_lowest_empty_state_percent": {"Ca 3d": 3, "O 2p": 1, "Fe 3d": 1, "the rest": 95}}, "structure": {"cell": {"a": 9.85, "b": 9.031, "c": 5.256, "beta": 104.67}, "sites": [["Ca", "4e", 0, 0.1999, 0.25], ["Fe", "4e", 0, 0.5911, 0.25], ["Si", "8f", 0.2118, 0.0927, 0.7658], ["O", "8f", 0.1199, 0.4085, 0.1545], ["O", "8f", 0.1359, 0.2461, 0.6751], ["O", "8f", 0.15, 0.0199, 0.0061]], "relaxed_in": "r²SCAN+U (U = 2.5 eV on Fe)", "starting_structure": "a measured one from the Crystallography Open Database"}, "ground_state": {"method": "r²SCAN+U", "program": "our DFT code", "energy_above_hull_meV_per_atom": 0, "magnetic_order": "antiferromagnetic"}, "notes_on_the_results": {"notes": ["The remaining notes are on the crystal's structure and ground state.", "The electrons with a U may settle in several states, and this is the lowest that a search found in this cell."]}, "run_times": {"this_property": ["Our DFT code, r²SCAN+U single point with density of states, 2 runs (40 atoms, 45 k-points, 396-point k-mesh for the density of states, spin-polarised): 1.8 to 4.8 min each on 16 vCPUs (AMD EPYC).", "Of these, the runs added for the analysis of the shells used 29 vCPU-minutes.", "Of these, the runs added for the analysis of the band edges used 77 vCPU-minutes."]}}